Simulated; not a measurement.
{"formula": "GeSi", "crystal": "ordered SiGe", "space_group": "F-43m", "property": "how much a point defect lowers the lattice thermal conductivity", "of": {"defect": "V on Ge's site", "site": "4a (0, 0, 0)", "charge": -1, "unpaired_electrons": 2, "guest's_distance_from_that_site_in_r²SCAN_Å": 0.0, "masses_amu": {"V": 50.9, "Ge": 72.6}, "1e20_per_cm3_as_percent_of_the_atoms": 0.21}, "series": ["Defects on Ge's site in ordered SiGe, at a charge of −1, as scatterers of heat", "V on Ge's site in ordered SiGe, at each charge, as a scatterer of heat", "V on Ge's site in different crystals, at a charge of −1, as a scatterer of heat"], "method": {"programs": "VASP 6.6.1 for the forces, phono3py 4.13 for three-phonon scattering and the Boltzmann equation, FourPhonon 1.3 for four-phonon scattering, and our own scripts for the sum over the three lowest branches, isotope scattering (by Tamura's formula), relaxations, force constants and T-matrix", "steps": ["The defect's spin and starting structure were taken from a separate search of ours in VASP, among several structures. By that search's energies in r²SCAN, set against HSE06's band edges, this is its stable charge for Fermi levels from 0.12 to 1.09 eV above the valence-band top, in a gap of 1.09 eV.", "It was relaxed in r²SCAN in supercells of 64 and 216 sites, and from r²SCAN's structure in HSE06 and in PBEsol in 64, each at that method's own lattice constants, in a uniform background charge, with its spin held. Since one k-point can distort a defect in the small supercell, r²SCAN relaxed it there with 4 symmetric ones, and the force that one alone then leaves was taken out of the other two methods' relaxations. Its distances and stretching constants are given for the large supercell in r²SCAN, and for the small one in the other two. ", "In each of those, force constants were calculated for the guest and its first neighbours, and for any far-moved or spin-bearing atoms and their neighbours, by moves of ±0.02 Å, with symmetry used for equivalent atoms. In r²SCAN's small supercell that was done for the nearest 17 atoms, out to about the second neighbours, and every method takes the outer ones' part from there. HSE06 and PBEsol take the change from the small supercell to the large one from r²SCAN. Further out, to about 11 Å, the change in the force constants comes from the defect's strain and the pure crystal's third-order constants.", "Each phonon's rate of scattering is the T-matrix's, which holds to all orders for one defect in an endless crystal (after Mingo and others, 2010). It's averaged over the defect's orientations, multiplied by the concentration, and added to the phonon's other rates. A rate that is given for a frequency is a weighted mean over the phonons within about 12% of it, each scaled to it as the fourth power (or within about 20% and as the square, for the pure crystal's). So near a sharp resonance it can be far from the rate at that very frequency. Mass and bonds interfere, so their separate parts don't add up to the whole. A resonance here is a frequency at which one scattering channel's phase shift rises through an odd multiple of π/2, where that channel scatters as strongly as it can. It may be sharp or very broad, and is counted only if the shift goes on by at least 0.1π before it falls back. The shifts are found with the crystal's spectrum smoothed over about 0.2% of its highest frequency, so a resonance that needs a sharper feature of that spectrum, such as a flat band's edge, isn't counted. In 200 tests on coarser grids of frequencies and wavevectors, 96% gave the same result within 3%. In the others the lowest resonance moved by up to 60%, or was found on only one grid.", "The pure crystal was relaxed in each method, at 0 K and with no thermal expansion. HSE06's was relaxed in r²SCAN with the hybrid's change in the forces and stress added, as found in a supercell of 64 atoms.", "Its harmonic force constants come from moving each atom by ±0.02 Å, in r²SCAN in a supercell of 216 atoms. HSE06's and PBEsol's are those, plus the method's own difference from r²SCAN in 64 atoms. Each supercell has one k-point, away from Γ, and a cutoff of 420 eV. The host's Ge has its d shell in the PAW core. The dipoles' long-range part has VASP's Born charges in PBEsol, and the electronic permittivity in r²SCAN from our DFT code.", "Its third- and fourth-order constants were fitted to the forces in small, randomly shaken supercells, in r²SCAN and in PBEsol. HSE06 has no fit of its own. It takes r²SCAN's, with the third order multiplied by 1.01, the ratio of the two methods' cubic forces in one shaken supercell.", "The conductivity is the lattice's alone, with three-phonon, four-phonon and natural isotope scattering, and is a mean over directions unless one is named. Relaxation times were summed over a mesh of 29,791 wavevectors, except in the three lowest branches, which our own script summed over 6,000 distinct ones that crowd towards Γ. There the three- and four-phonon rates are interpolated, with the three-phonon ones near Γ calculated on meshes two and four times as fine. For longer waves than were calculated, both are taken to fall as the square of the frequency. What the full solution of the Boltzmann equation adds to the relaxation times' result was taken from a mesh of 9,261 wavevectors, and the tunnelling between branches was added."], "known_error": "This method missed our pass mark against measurements at 300 K. For 11 impurities that give few free carriers, r²SCAN's added thermal resistivity is typically off by a factor of 1.6, either way, where the mark was 1.5. The worst three are off by 2.5 to 3, and the conductivity itself typically by 22%. Of 21 pairs of their samples that differ clearly, 15 are in the right order. A twelfth impurity gave no result. It's much worse for dopants that give free carriers. For five in Si, 3C-SiC and GaN, the measured added resistivity is typically four times r²SCAN's, and can be far more, probably because the carriers' own scattering is left out. So these values aren't those of a crystal with that many free carriers. The change in the force constants is cut off beyond the nearest atoms, in every method alike. Against r²SCAN's own forces for a frozen sound wave, on ten dopants, that put the bonds' part of the scattering off by about 10% in the middle of the acoustic band, and by a typical factor of 1.5 (2.7 at worst) at the lowest frequencies tested, either way. Against published calculations of 12 defects, r²SCAN's added resistivity is within 40% for nine. For three shallow dopants it's about two to four times smaller than theirs, which we haven't explained."}, "results": {"r²SCAN": {"mean_conductivity_at_300_K_without_free_carriers_W_per_m_K": {"pure": 128, "1e17 per cm³": 128, "1e18 per cm³": 125, "1e19 per cm³": 106, "1e20 per cm³": 56.2, "1e21 per cm³": 21.8}, "defects_per_cm3_that_lower_it_by": {"a tenth": 4.9e+18, "half": 7e+19}, "with_1e20_defects_per_cm3": {"fall_at_300_K_percent": 56, "added_thermal_resistivity_at_300_K_m_K_per_kW": 10, "conductivity_at_300_K_with_part_of_the_scattering_W_per_m_K": {"the change of mass alone": 113, "the change of the bonds alone": 55.6}, "other_conductivities_W_per_m_K": {"at 200 K": {"pure": 194, "with_defects": 78.4}, "at 400 K": {"pure": 95.0, "with_defects": 45.6}, "at 600 K": {"pure": 61.1, "with_defects": 33.9}, "with boundaries that limit free paths to 20 nm, at 300 K": {"pure": 10.5, "with_defects": 8.06}, "with boundaries that limit free paths to 100 nm, at 300 K": {"pure": 29.5, "with_defects": 17.1}, "with boundaries that limit free paths to 1000 nm, at 300 K": {"pure": 73.1, "with_defects": 31.8}}, "below_which_half_of_the_heat_is_carried_by_relaxation_times_at_300_K": {"frequency_THz": {"pure": 2.1}, "free_path_nm": {"pure": 780}}, "mean_scattering_rates_of_phonons_at_300_K_per_ns": {"0.5 THz": {"by_the_defects": 0.031, "by_their_mass_alone": 0.00086, "by_their_bonds_alone": 0.031, "in_the_pure_crystal": 0.74}, "1 THz": {"by_the_defects": 0.53, "by_their_mass_alone": 0.014, "by_their_bonds_alone": 0.52, "in_the_pure_crystal": 1.9}, "1.5 THz": {"by_the_defects": 3.2, "by_their_mass_alone": 0.081, "by_their_bonds_alone": 3.1, "in_the_pure_crystal": 2.6}, "2 THz": {"by_the_defects": 15, "by_their_mass_alone": 0.32, "by_their_bonds_alone": 15, "in_the_pure_crystal": 4.0}, "3 THz": {"by_the_defects": 94, "by_their_mass_alone": 4.0, "by_their_bonds_alone": 120, "in_the_pure_crystal": 22}, "4 THz": {"by_the_defects": 52, "by_their_mass_alone": 11, "by_their_bonds_alone": 59, "in_the_pure_crystal": 33}}}, "lowest_resonance": "none up to 4.8 THz, below which over 90% of the pure crystal's heat is carried", "the_guest's_neighbours": [{"to": "4 Si", "distance_Å": 2.43, "stretching_constant_eV_per_Å2": 8.0}], "Ge's_neighbours_in_the_pure_crystal": [{"to": "4 Si", "distance_Å": 2.4, "stretching_constant_eV_per_Å2": 7.3}], "principal_stiffnesses_against_moving_that_atom_alone_eV_per_Å2": {"V": [12.3, 12.3, 12.3], "Ge in the pure crystal": [12.7, 12.7, 12.7]}}, "HSE06": {"mean_conductivity_at_300_K_without_free_carriers_W_per_m_K": {"pure": 133, "1e17 per cm³": 133, "1e18 per cm³": 130, "1e19 per cm³": 108, "1e20 per cm³": 57.5, "1e21 per cm³": 22.6}, "defects_per_cm3_that_lower_it_by": {"a tenth": 4.4e+18, "half": 6.6e+19}, "with_1e20_defects_per_cm3": {"fall_at_300_K_percent": 57, "added_thermal_resistivity_at_300_K_m_K_per_kW": 9.9, "conductivity_at_300_K_with_part_of_the_scattering_W_per_m_K": {"the change of mass alone": 118, "the change of the bonds alone": 56.8}, "other_conductivities_W_per_m_K": {"at 200 K": {"pure": 203, "with_defects": 80.7}, "at 400 K": {"pure": 99.5, "with_defects": 46.6}, "at 600 K": {"pure": 64.4, "with_defects": 34.7}, "with boundaries that limit free paths to 20 nm, at 300 K": {"pure": 10.7, "with_defects": 8.2}, "with boundaries that limit free paths to 100 nm, at 300 K": {"pure": 30.5, "with_defects": 17.3}, "with boundaries that limit free paths to 1000 nm, at 300 K": {"pure": 75.5, "with_defects": 31.9}}, "below_which_half_of_the_heat_is_carried_by_relaxation_times_at_300_K": {"frequency_THz": {"pure": 2.2}, "free_path_nm": {"pure": 810}}, "mean_scattering_rates_of_phonons_at_300_K_per_ns": {"0.5 THz": {"by_the_defects": 0.034, "by_their_mass_alone": 0.00084, "by_their_bonds_alone": 0.033, "in_the_pure_crystal": 0.68}, "1 THz": {"by_the_defects": 0.58, "by_their_mass_alone": 0.014, "by_their_bonds_alone": 0.57, "in_the_pure_crystal": 1.9}, "1.5 THz": {"by_the_defects": 3.5, "by_their_mass_alone": 0.078, "by_their_bonds_alone": 3.5, "in_the_pure_crystal": 2.6}, "2 THz": {"by_the_defects": 17, "by_their_mass_alone": 0.31, "by_their_bonds_alone": 17, "in_the_pure_crystal": 3.8}, "3 THz": {"by_the_defects": 100, "by_their_mass_alone": 3.9, "by_their_bonds_alone": 130, "in_the_pure_crystal": 22}, "4 THz": {"by_the_defects": 53, "by_their_mass_alone": 11, "by_their_bonds_alone": 61, "in_the_pure_crystal": 30}}}, "lowest_resonance": "none up to 4.9 THz, below which over 90% of the pure crystal's heat is carried", "the_guest's_neighbours": [{"to": "4 Si", "distance_Å": 2.44, "stretching_constant_eV_per_Å2": 8.2}], "Ge's_neighbours_in_the_pure_crystal": [{"to": "4 Si", "distance_Å": 2.4, "stretching_constant_eV_per_Å2": 7.7}], "principal_stiffnesses_against_moving_that_atom_alone_eV_per_Å2": {"V": [12.2, 12.2, 12.2], "Ge in the pure crystal": [13.1, 13.1, 13.1]}}, "PBEsol": {"mean_conductivity_at_300_K_without_free_carriers_W_per_m_K": {"pure": 107, "1e17 per cm³": 107, "1e18 per cm³": 104, "1e19 per cm³": 85.9, "1e20 per cm³": 46.2, "1e21 per cm³": 19.0}, "defects_per_cm3_that_lower_it_by": {"a tenth": 4e+18, "half": 6.5e+19}, "with_1e20_defects_per_cm3": {"fall_at_300_K_percent": 57, "added_thermal_resistivity_at_300_K_m_K_per_kW": 12, "conductivity_at_300_K_with_part_of_the_scattering_W_per_m_K": {"the change of mass alone": 96.5, "the change of the bonds alone": 46.0}, "other_conductivities_W_per_m_K": {"at 200 K": {"pure": 168, "with_defects": 65.2}, "at 400 K": {"pure": 77.5, "with_defects": 37.0}, "at 600 K": {"pure": 48.1, "with_defects": 27.0}, "with boundaries that limit free paths to 20 nm, at 300 K": {"pure": 9.7, "with_defects": 7.16}, "with boundaries that limit free paths to 100 nm, at 300 K": {"pure": 26.1, "with_defects": 14.4}, "with boundaries that limit free paths to 1000 nm, at 300 K": {"pure": 61.0, "with_defects": 25.6}}, "below_which_half_of_the_heat_is_carried_by_relaxation_times_at_300_K": {"frequency_THz": {"pure": 1.9}, "free_path_nm": {"pure": 840}}, "mean_scattering_rates_of_phonons_at_300_K_per_ns": {"0.5 THz": {"by_the_defects": 0.053, "by_their_mass_alone": 0.0011, "by_their_bonds_alone": 0.052, "in_the_pure_crystal": 0.9}, "1 THz": {"by_the_defects": 0.95, "by_their_mass_alone": 0.018, "by_their_bonds_alone": 0.94, "in_the_pure_crystal": 2.1}, "1.5 THz": {"by_the_defects": 6.7, "by_their_mass_alone": 0.11, "by_their_bonds_alone": 6.7, "in_the_pure_crystal": 2.7}, "2 THz": {"by_the_defects": 59, "by_their_mass_alone": 0.52, "by_their_bonds_alone": 66, "in_the_pure_crystal": 7.5}, "3 THz": {"by_the_defects": 79, "by_their_mass_alone": 7.6, "by_their_bonds_alone": 81, "in_the_pure_crystal": 34}, "4 THz": {"by_the_defects": 60, "by_their_mass_alone": 13, "by_their_bonds_alone": 63, "in_the_pure_crystal": 35}}}, "lowest_resonance": {"frequency_THz": 2.7}, "the_guest's_neighbours": [{"to": "4 Si", "distance_Å": 2.4, "stretching_constant_eV_per_Å2": 8.2}], "Ge's_neighbours_in_the_pure_crystal": [{"to": "4 Si", "distance_Å": 2.41, "stretching_constant_eV_per_Å2": 7.2}], "principal_stiffnesses_against_moving_that_atom_alone_eV_per_Å2": {"V": [12.0, 12.0, 12.0], "Ge in the pure crystal": [12.0, 12.0, 12.0]}}}, "agreement": "At 300 K, 1e20 of these defects per cm³ lower the mean conductivity by 56% in r²SCAN, 57% in HSE06 and 57% in PBEsol. So the methods roughly agree on the added resistivity, whose largest value is 1.24 times the smallest. Beside that of the Ge that it replaces, the guest's mean stiffness is 3% lower in r²SCAN, 7% lower in HSE06 and the same in PBEsol. In every method the change of the bonds alone scatters more than that of mass. The lowest resonance is at 2.7 THz in PBEsol, but r²SCAN and HSE06 have none in the range that was searched.", "structure": {"host": {"cell_in_Å": {"r²SCAN": {"a": 5.553}, "HSE06": {"a": 5.546}, "PBEsol": {"a": 5.56}}, "sites_in_r²SCAN": [["Ge", "4a", 0.0, 0.0, 0.0], ["Si", "4c", 0.25, 0.25, 0.25]], "starting_structure": "a calculated one from the Materials Project"}, "the_guest's_place_in_r²SCAN_as_fractions_of_the_cell": [0.0, 0.0, 0.0], "nearby_atoms_in_r²SCAN_in_Å_from_the_guest_with_x_along_a_and_y_in_the_plane_of_a_and_b": [["V", 0.0, 0.0, 0.0], ["Si", 1.4, 1.4, 1.41], ["Si", -1.41, -1.41, 1.41], ["Si", -1.41, 1.4, -1.4], ["Si", 1.4, -1.41, -1.4], ["Ge", 2.79, 2.79, 0.01], ["Ge", -2.79, -2.79, 0.01], ["Ge", -2.79, 0.01, -2.79], ["Ge", -0.01, 2.79, -2.79], ["Ge", 2.79, 0.01, 2.79], ["Ge", -0.01, -2.79, 2.79], ["Ge", 2.79, -2.79, -0.01], ["Ge", 0.01, -2.79, -2.79], ["Ge", 2.79, -0.01, -2.79], ["Ge", -2.79, 2.79, -0.01], ["Ge", -2.79, -0.01, 2.79], ["Ge", 0.01, 2.79, 2.79]]}, "notes": {"on all the methods": ["These values are for this defect alone, spread at random, with no clusters or precipitates. The higher concentrations may be far more than the crystal can dissolve.", "A charged defect comes with free carriers or with other defects that balance its charge, and their own scattering is left out, as is any heat that carriers conduct. For a shallow dopant, the free carriers can scatter more than the dopant does.", "Scattering by the defect's spin, or by its hopping between equivalent distortions, is left out.", "Spin–orbit coupling is left out.", "In r²SCAN, the added resistivity at 1e20 per cm³ changes by 1.2% without the finest mesh of wavevectors, by relaxation times, and by 7.9% if the second neighbours' own force constants come from the strain alone.", "In the small supercell, one k-point leaves a force of up to 0.16 eV/Å in r²SCAN on the structure that was relaxed with several. So the defect feels its periodic images strongly there, and the other methods' differences from r²SCAN are less sure.", "The real material's atoms are disordered, which scatters phonons strongly. This ordered model conducts much better, so a defect lowers its conductivity by a larger share.", "The pure crystal's own force constants and scattering rates were calculated once beforehand, in 105 core-hours, which the runs below leave out.", "VASP prints its BRMIX warning once in a charged cell's first, rough run, since that starts from neutral atoms' density. That one is harmless."], "on r²SCAN": ["Left free, it lost some of the symmetry of r²SCAN's structure in the small supercell, but gained under 1 meV by that. The single k-point lacks that symmetry too and is the likely cause, so it was relaxed again with the symmetry held, and that is the structure used."]}, "run_times": ["r²SCAN relaxation in VASP, 3 runs (64 to 216 atoms): 519 to 5,095 s each on 32 vCPUs (AMD EPYC, Intel Xeon).", "r²SCAN relaxation in VASP (64 atoms): 125 s on 16 vCPUs (AMD EPYC).", "r²SCAN force constants in VASP (64 atoms): 970 s on 16 vCPUs (AMD EPYC).", "the change in the force constants, and the supercell's stability, 4 runs: 2 s each on 4 vCPUs (AMD EPYC, Intel Xeon).", "r²SCAN force constants in VASP, 2 runs (216 atoms): 2,955 to 3,652 s each on 32 vCPUs (AMD EPYC, Intel Xeon).", "the change in the force constants, matched between the supercells, 3 runs: 1 to 2 s each on 4 vCPUs (Intel Xeon).", "the T-matrix, and the Boltzmann equation in phono3py, 3 runs: 358 to 512 s each on 16 vCPUs (AMD EPYC).", "the scattering's phase shifts, for any resonances, 3 runs: 66 to 91 s each on 16 vCPUs (AMD EPYC).", "HSE06 relaxation in VASP (64 atoms): 789 s on 16 vCPUs (AMD EPYC).", "HSE06 single point, with the orbitals' phases, in VASP (64 atoms): 388 s on 16 vCPUs (Intel Xeon).", "HSE06 force constants in VASP, 2 runs (64 atoms): 1,401 to 1,830 s each on 16 vCPUs (AMD EPYC).", "PBEsol relaxation in VASP (64 atoms): 152 s on 16 vCPUs (AMD EPYC).", "PBEsol force constants in VASP (64 atoms): 455 s on 16 vCPUs (AMD EPYC)."]}